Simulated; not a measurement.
{"formula": "Zr3C2O", "space_group": "C2/m", "property": "optical response and colour of a metal", "method": {"name": "r²SCAN", "program": "dft", "known_error": "In our tests on 21 metals, its reflectance near 633 nm missed the measured one by 4 percentage points in the median, but by 19 to 28 in copper, TiN and AuAl₂, and in an earlier test by 38 in VN."}, "notes": ["The spectrum is that of independent particles, without local fields or spin–orbit coupling. The free electrons' damping isn't calculated, but taken as 0.1 eV. The transitions between bands are smeared by 0.1 eV, and their lifetimes, which would smooth peaks and dips, are left out.", "A reflectance is a flat surface's at normal incidence, and the colour is that of its mirror reflection in daylight. They and ε are means over polarisations. The film is free-standing and has that mean ε, and the sunlight is AM1.5G. The sphere is far smaller than the wavelength, and a value for a range is a mean over photon energy. The dip is the lowest clear local minimum from 390 to 750 nm, and its place is only rough.", "The lowest plasmon is taken as the first energy at which ε₁ rises through zero with an ε₂ under 2, or under 5 if that zero is sharp. The strongest peak of energy loss can lie far higher. Over 8 eV ε₁ often grazes zero, so the plasmon can be many eV wide, and another zero could have counted. Its energy hasn't been tested against measurement."], "structure": {"cell": {"a": 5.722, "b": 9.909, "c": 5.741, "beta": 109.5}, "sites": [["Zr", "4i", 0.2619, 0, 0.7567], ["Zr", "8j", 0.2491, 0.3382, 0.7628], ["C", "2a", 0, 0, 0], ["C", "2d", 0, 0.5, 0.5], ["C", "4g", 0, 0.334, 0], ["O", "4h", 0, 0.1661, 0.5]], "relaxed_in": "r²SCAN", "starting_structure": "a guess, made by putting other elements into another crystal's structure, and relaxing or resizing it with learned potentials"}, "values": {"unscreened_plasma_energy_of_free_electrons_eV": 4.93, "least_unscreened_plasma_energy_over_polarisations_eV": 4.58, "polarisation_of_plasmon_and_onset": "in the direction in which the crystal conducts best", "lowest_plasmon_eV": 16.46, "interband_onset_eV": null, "reflectance_percent": {"450 nm": 21, "550 nm": 36, "633 nm": 54, "650 nm": 58}, "permittivity_at_633_nm": {"ε1": -4.0, "ε2": 5.9}, "dip_in_reflectance": {"wavelength_nm": 450, "reflectance_percent": 21}, "interband_ε2": {"0.5 eV": 35, "0.75 eV": 35, "1 eV": 25, "1.25 eV": 22, "1.5 eV": 13, "2 eV": 5.6, "3 eV": 5.0, "5 eV": 8.8}, "plasmonic_quality_−ε1/ε2_at_633_nm": 0.68, "colour_CIELAB": {"L*": 68, "a*": 11, "b*": 23, "C*": 26}, "sunlight_absorbed_by_an_opaque_piece_percent": 43, "daylight_through_a_10_nm_film_percent": 59, "width_of_hyperbolic_range_eV": 0.0, "absorption_of_a_small_sphere_in_water_um2_per_um3": {"400 to 700 nm": 29, "700 to 1350 nm": 6.1}, "mean_interband_ε2_from_800_to_2500_nm": 27}, "ground_state": {"method": "r²SCAN", "program": "dft", "energy_above_hull_meV_per_atom": 0, "magnetic_order": "none"}, "notes_on_the_results": {"notes": ["The free electrons' plasma energy is 4.93 eV (5.1 at 33° from a, 5.1 along b and 4.6 at 13° from c). The plasmon is given for light polarised in the direction in which the crystal conducts best. That polarisation's ε₁ first rises through zero at 2.37 eV, but with an ε₂ of 4.5 that is too damped to count as a plasmon. With such a loss a zero counts only if its width is under a fifth of its energy, and this one's width is 1.13 eV. The lowest zero that is sharp, or has little loss, is the plasmon at 16.46 eV.", "Up to 8 eV, the mean ε₂ of the transitions between bands has a local peak of 9.0 at 5.6 eV. For light polarised in the direction in which the crystal conducts best, the ε₂ of the transitions between bands is already over 1 at 0.3 eV, the lowest energy that is looked at, so no onset is given. A clear window, in which it stays under 1 just above the plasmon, is looked for only where the plasmon lies under 5 eV.", "At 633 nm, depending on the polarisation, the reflectance runs from 51 to 58%, a contrast of 7 points.", "Between 0.5 and 5 eV, a small sphere of it in water absorbs with its most prominent peak at 2.14 eV, where its cross-section for each volume is 41 μm² per μm³ and ε is −2.5 + 4.6i for the polarisation that absorbs most. The sphere's plasmon needs ε₁ near −3.5 and a small ε₂.", "From 7.12 eV to 8 eV, the highest that is looked at, ε₁ is negative for one polarisation and positive for another, and that is the widest of several such stretches. But to count as hyperbolic it has to be larger in size than ε₂ in both, and no such range is 0.05 eV wide. Within that stretch it comes nearest at 7.91 eV, where ε is −0.30 + 7.1i nearly perpendicular to the ab plane and 0.33 + 7.4i at 7° from a."]}, "run_times": {"this_property": ["r²SCAN single point with independent-particle optics (12 atoms, 448 k-points, 79 empty bands): 18 min on 16 vCPUs (AMD EPYC)."]}}